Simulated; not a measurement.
{"formula": "ZnTe", "crystal": "ZnTe", "space_group": "F-43m", "property": "how much a point defect lowers the lattice thermal conductivity", "of": {"defect": "In on Zn's site", "site": "4a (0, 0, 0)", "charge": 1, "unpaired_electrons": 0, "guest's_distance_from_that_site_in_r²SCAN_Å": 0.0, "masses_amu": {"In": 114.8, "Zn": 65.4}, "1e20_per_cm3_as_percent_of_the_atoms": 0.29}, "series": ["Defects on Zn's site in ZnTe, at a charge of +1, as scatterers of heat", "In on Zn's site in ZnTe, at each charge, as a scatterer of heat", "In on Zn's site in different crystals, at a charge of +1, as a scatterer of heat"], "method": {"programs": "VASP 6.6.1 for the forces, phono3py 4.13 for three-phonon scattering and the Boltzmann equation, FourPhonon 1.3 for four-phonon scattering, and our own scripts for the sum over the three lowest branches, isotope scattering (by Tamura's formula), relaxations, force constants and T-matrix", "steps": ["The defect's spin and starting structure were taken from a separate search of ours in VASP, among several structures.", "It was relaxed in r²SCAN in supercells of 64 and 216 sites, and from r²SCAN's structure in HSE06 and in PBEsol in 64, each at that method's own lattice constants, in a uniform background charge. Since one k-point can distort a defect in the small supercell, r²SCAN relaxed it there with 4 symmetric ones, and the force that one alone then leaves was taken out of the other two methods' relaxations. Its distances and stretching constants are given for the large supercell in r²SCAN, and for the small one in the other two.", "In each of those, force constants were calculated for the guest and its first neighbours, and for any far-moved or spin-bearing atoms and their neighbours, by moves of ±0.02 Å, with symmetry used for equivalent atoms. In r²SCAN's small supercell that was done for the nearest 17 atoms, out to about the second neighbours, and every method takes the outer ones' part from there. HSE06 and PBEsol take the change from the small supercell to the large one from r²SCAN. Further out, to about 12 Å, the change in the force constants comes from the defect's strain and the pure crystal's third-order constants.", "Each phonon's rate of scattering is the T-matrix's, which holds to all orders for one defect in an endless crystal (after Mingo and others, 2010). It's averaged over the defect's orientations, multiplied by the concentration, and added to the phonon's other rates. A rate that is given for a frequency is a weighted mean over the phonons within about 12% of it, each scaled to it as the fourth power (or within about 20% and as the square, for the pure crystal's). So near a sharp resonance it can be far from the rate at that very frequency. Mass and bonds interfere, so their separate parts don't add up to the whole. A resonance here is a frequency at which one scattering channel's phase shift rises through an odd multiple of π/2, where that channel scatters as strongly as it can. It may be sharp or very broad, and is counted only if the shift goes on by at least 0.1π before it falls back. The shifts are found with the crystal's spectrum smoothed over about 0.2% of its highest frequency, so a resonance that needs a sharper feature of that spectrum, such as a flat band's edge, isn't counted. In 200 tests on coarser grids of frequencies and wavevectors, 96% gave the same result within 3%. In the others the lowest resonance moved by up to 60%, or was found on only one grid.", "The pure crystal was relaxed in each method, at 0 K and with no thermal expansion. HSE06's was relaxed in r²SCAN with the hybrid's change in the forces and stress added, as found in a supercell of 64 atoms.", "Its harmonic force constants come from moving each atom by ±0.02 Å, in r²SCAN in a supercell of 216 atoms. HSE06's and PBEsol's are those, plus the method's own difference from r²SCAN in 64 atoms. Each supercell has one k-point, away from Γ, and a cutoff of 420 eV. The dipoles' long-range part has VASP's Born charges in PBEsol, and the electronic permittivity in r²SCAN from our DFT code. It's multiplied by 1.06 in HSE06 and 0.84 in PBEsol, as fitted to their distant force constants.", "Its third- and fourth-order constants were fitted to the forces in small, randomly shaken supercells, in r²SCAN and in PBEsol. HSE06 has no fit of its own. It takes r²SCAN's, with the third order multiplied by 0.99, the ratio of the two methods' cubic forces in one shaken supercell.", "The conductivity is the lattice's alone, with three-phonon, four-phonon and natural isotope scattering, and is a mean over directions unless one is named. Relaxation times were summed over a mesh of 29,791 wavevectors, except in the three lowest branches, which our own script summed over 6,000 distinct ones that crowd towards Γ. There the three- and four-phonon rates are interpolated, with the three-phonon ones near Γ calculated on meshes two and four times as fine. For longer waves than were calculated, both are taken to fall as the square of the frequency. What the full solution of the Boltzmann equation adds to the relaxation times' result was taken from a mesh of 9,261 wavevectors, and the tunnelling between branches was added."], "known_error": "This method missed our pass mark against measurements at 300 K. For 11 impurities that give few free carriers, r²SCAN's added thermal resistivity is typically off by a factor of 1.6, either way, where the mark was 1.5. The worst three are off by 2.5 to 3, and the conductivity itself typically by 22%. Of 21 pairs of their samples that differ clearly, 15 are in the right order. A twelfth impurity gave no result. It's much worse for dopants that give free carriers. For five in Si, 3C-SiC and GaN, the measured added resistivity is typically four times r²SCAN's, and can be far more, probably because the carriers' own scattering is left out. So these values aren't those of a crystal with that many free carriers. The change in the force constants is cut off beyond the nearest atoms, in every method alike. Against r²SCAN's own forces for a frozen sound wave, on ten dopants, that put the bonds' part of the scattering off by about 10% in the middle of the acoustic band, and by a typical factor of 1.5 (2.7 at worst) at the lowest frequencies tested, either way. Against published calculations of 12 defects, r²SCAN's added resistivity is within 40% for nine. For three shallow dopants it's about two to four times smaller than theirs, which we haven't explained."}, "results": {"r²SCAN": {"mean_conductivity_at_300_K_without_free_carriers_W_per_m_K": {"pure": 18.3, "1e17 per cm³": 18.2, "1e18 per cm³": 18.2, "1e19 per cm³": 18.0, "1e20 per cm³": 16.1, "1e21 per cm³": 9.3}, "defects_per_cm3_that_lower_it_by": {"a tenth": 8e+19, "half": "over 1e21"}, "with_1e20_defects_per_cm3": {"fall_at_300_K_percent": 12, "added_thermal_resistivity_at_300_K_m_K_per_kW": 7.5, "conductivity_at_300_K_with_part_of_the_scattering_W_per_m_K": {"the change of mass alone": 16.8, "the change of the bonds alone": 17.3}, "other_conductivities_W_per_m_K": {"at 200 K": {"pure": 29.7, "with_defects": 24.4}, "at 400 K": {"pure": 12.8, "with_defects": 11.7}, "at 600 K": {"pure": 7.64, "with_defects": 7.24}, "with boundaries that limit free paths to 20 nm, at 300 K": {"pure": 3.06, "with_defects": 2.82}, "with boundaries that limit free paths to 100 nm, at 300 K": {"pure": 6.65, "with_defects": 5.93}, "with boundaries that limit free paths to 1000 nm, at 300 K": {"pure": 13.0, "with_defects": 11.4}}, "below_which_half_of_the_heat_is_carried_by_relaxation_times_at_300_K": {"frequency_THz": {"pure": 1.0}, "free_path_nm": {"pure": 380}}, "mean_scattering_rates_of_phonons_at_300_K_per_ns": {"0.5 THz": {"by_the_defects": 0.03, "by_their_mass_alone": 0.015, "by_their_bonds_alone": 0.014, "in_the_pure_crystal": 3.7}, "1 THz": {"by_the_defects": 1.0, "by_their_mass_alone": 0.58, "by_their_bonds_alone": 0.39, "in_the_pure_crystal": 6.8}, "1.5 THz": {"by_the_defects": 21, "by_their_mass_alone": 11, "by_their_bonds_alone": 6.8, "in_the_pure_crystal": 49}, "2 THz": {"by_the_defects": 14, "by_their_mass_alone": 7.6, "by_their_bonds_alone": 8.0, "in_the_pure_crystal": 67}}}, "lowest_resonance": "none up to 2.9 THz, below which over 90% of the pure crystal's heat is carried", "the_guest's_neighbours": [{"to": "4 Te", "distance_Å": 2.8, "stretching_constant_eV_per_Å2": 5.0}], "Zn's_neighbours_in_the_pure_crystal": [{"to": "4 Te", "distance_Å": 2.65, "stretching_constant_eV_per_Å2": 3.4}], "principal_stiffnesses_against_moving_that_atom_alone_eV_per_Å2": {"In": [7.6, 7.6, 7.6], "Zn in the pure crystal": [5.2, 5.2, 5.2]}}, "HSE06": {"mean_conductivity_at_300_K_without_free_carriers_W_per_m_K": {"pure": 17.5, "1e17 per cm³": 17.5, "1e18 per cm³": 17.5, "1e19 per cm³": 17.3, "1e20 per cm³": 15.6, "1e21 per cm³": 9.21}, "defects_per_cm3_that_lower_it_by": {"a tenth": 9e+19, "half": "over 1e21"}, "with_1e20_defects_per_cm3": {"fall_at_300_K_percent": 11, "added_thermal_resistivity_at_300_K_m_K_per_kW": 7.0, "conductivity_at_300_K_with_part_of_the_scattering_W_per_m_K": {"the change of mass alone": 16.1, "the change of the bonds alone": 16.7}, "other_conductivities_W_per_m_K": {"at 200 K": {"pure": 28.4, "with_defects": 23.8}, "at 400 K": {"pure": 12.2, "with_defects": 11.2}, "at 600 K": {"pure": 7.27, "with_defects": 6.94}, "with boundaries that limit free paths to 20 nm, at 300 K": {"pure": 2.95, "with_defects": 2.75}, "with boundaries that limit free paths to 100 nm, at 300 K": {"pure": 6.41, "with_defects": 5.78}, "with boundaries that limit free paths to 1000 nm, at 300 K": {"pure": 12.5, "with_defects": 11.2}}, "below_which_half_of_the_heat_is_carried_by_relaxation_times_at_300_K": {"frequency_THz": {"pure": 1.0}, "free_path_nm": {"pure": 390}}, "mean_scattering_rates_of_phonons_at_300_K_per_ns": {"0.5 THz": {"by_the_defects": 0.029, "by_their_mass_alone": 0.016, "by_their_bonds_alone": 0.014, "in_the_pure_crystal": 3.7}, "1 THz": {"by_the_defects": 0.9, "by_their_mass_alone": 0.59, "by_their_bonds_alone": 0.34, "in_the_pure_crystal": 6.9}, "1.5 THz": {"by_the_defects": 17, "by_their_mass_alone": 11, "by_their_bonds_alone": 5.6, "in_the_pure_crystal": 51}, "2 THz": {"by_the_defects": 13, "by_their_mass_alone": 7.6, "by_their_bonds_alone": 7.1, "in_the_pure_crystal": 69}}}, "lowest_resonance": "none up to 2.8 THz, below which over 90% of the pure crystal's heat is carried", "the_guest's_neighbours": [{"to": "4 Te", "distance_Å": 2.79, "stretching_constant_eV_per_Å2": 5.1}], "Zn's_neighbours_in_the_pure_crystal": [{"to": "4 Te", "distance_Å": 2.66, "stretching_constant_eV_per_Å2": 3.4}], "principal_stiffnesses_against_moving_that_atom_alone_eV_per_Å2": {"In": [7.7, 7.7, 7.7], "Zn in the pure crystal": [5.2, 5.2, 5.2]}}, "PBEsol": {"mean_conductivity_at_300_K_without_free_carriers_W_per_m_K": {"pure": 21.6, "1e17 per cm³": 21.6, "1e18 per cm³": 21.6, "1e19 per cm³": 21.2, "1e20 per cm³": 18.2, "1e21 per cm³": 9.67}, "defects_per_cm3_that_lower_it_by": {"a tenth": 5.7e+19, "half": 7.5e+20}, "with_1e20_defects_per_cm3": {"fall_at_300_K_percent": 16, "added_thermal_resistivity_at_300_K_m_K_per_kW": 8.6, "conductivity_at_300_K_with_part_of_the_scattering_W_per_m_K": {"the change of mass alone": 19.4, "the change of the bonds alone": 20.2}, "other_conductivities_W_per_m_K": {"at 200 K": {"pure": 36.4, "with_defects": 27.7}, "at 400 K": {"pure": 14.7, "with_defects": 13.1}, "at 600 K": {"pure": 8.43, "with_defects": 7.89}, "with boundaries that limit free paths to 20 nm, at 300 K": {"pure": 2.9, "with_defects": 2.69}, "with boundaries that limit free paths to 100 nm, at 300 K": {"pure": 6.35, "with_defects": 5.66}, "with boundaries that limit free paths to 1000 nm, at 300 K": {"pure": 13.5, "with_defects": 11.7}}, "below_which_half_of_the_heat_is_carried_by_relaxation_times_at_300_K": {"frequency_THz": {"pure": 0.91}, "free_path_nm": {"pure": 560}}, "mean_scattering_rates_of_phonons_at_300_K_per_ns": {"0.5 THz": {"by_the_defects": 0.034, "by_their_mass_alone": 0.017, "by_their_bonds_alone": 0.017, "in_the_pure_crystal": 3.5}, "1 THz": {"by_the_defects": 1.4, "by_their_mass_alone": 0.73, "by_their_bonds_alone": 0.49, "in_the_pure_crystal": 6.1}, "1.5 THz": {"by_the_defects": 26, "by_their_mass_alone": 10, "by_their_bonds_alone": 12, "in_the_pure_crystal": 62}, "2 THz": {"by_the_defects": 12, "by_their_mass_alone": 6.5, "by_their_bonds_alone": 6.1, "in_the_pure_crystal": 83}}}, "lowest_resonance": "none up to 2.5 THz, below which over 90% of the pure crystal's heat is carried", "the_guest's_neighbours": [{"to": "4 Te", "distance_Å": 2.78, "stretching_constant_eV_per_Å2": 5.0}], "Zn's_neighbours_in_the_pure_crystal": [{"to": "4 Te", "distance_Å": 2.63, "stretching_constant_eV_per_Å2": 3.7}], "principal_stiffnesses_against_moving_that_atom_alone_eV_per_Å2": {"In": [7.4, 7.4, 7.4], "Zn in the pure crystal": [5.5, 5.5, 5.5]}}}, "agreement": "At 300 K, 1e20 of these defects per cm³ lower the mean conductivity by 12% in r²SCAN, 11% in HSE06 and 16% in PBEsol. So the methods roughly agree on the added resistivity, whose largest value is 1.24 times the smallest. Beside that of the Zn that it replaces, the guest's mean stiffness is 44% higher in r²SCAN, 48% higher in HSE06 and 36% higher in PBEsol. In every method the change of mass alone scatters more than that of the bonds. None of them has a resonance in the range that was searched.", "structure": {"host": {"cell_in_Å": {"r²SCAN": {"a": 6.114}, "HSE06": {"a": 6.138}, "PBEsol": {"a": 6.071}}, "sites_in_r²SCAN": [["Zn", "4a", 0.0, 0.0, 0.0], ["Te", "4c", 0.25, 0.25, 0.25]], "starting_structure": "a measured one from the Crystallography Open Database"}, "the_guest's_place_in_r²SCAN_as_fractions_of_the_cell": [0.0, 0.0, 0.0], "nearby_atoms_in_r²SCAN_in_Å_from_the_guest_with_x_along_a_and_y_in_the_plane_of_a_and_b": [["In", 0.0, 0.0, 0.0], ["Te", 1.62, 1.62, 1.61], ["Te", -1.61, -1.61, 1.61], ["Te", -1.61, 1.62, -1.62], ["Te", 1.62, -1.61, -1.62], ["Zn", 3.11, -0.04, 3.11], ["Zn", 3.11, -3.11, 0.04], ["Zn", -0.04, 3.11, 3.1], ["Zn", 3.11, 3.11, -0.04], ["Zn", -3.11, -3.11, -0.04], ["Zn", -3.11, -0.04, -3.11], ["Zn", 0.04, 3.11, -3.11], ["Zn", 0.04, -3.11, 3.11], ["Zn", -0.04, -3.11, -3.11], ["Zn", 3.11, 0.04, -3.11], ["Zn", -3.11, 3.11, 0.04], ["Zn", -3.11, 0.04, 3.11]]}, "notes": {"on all the methods": ["These values are for this defect alone, spread at random, with no clusters or precipitates. The higher concentrations may be far more than the crystal can dissolve.", "A charged defect comes with free carriers or with other defects that balance its charge, and their own scattering is left out, as is any heat that carriers conduct. For a shallow dopant, the free carriers can scatter more than the dopant does.", "The charge's pull on the ions is included only within the supercell. In 16 tests in r²SCAN, carrying it on to 11 Å by Coulomb's law typically raised the added resistivity by about 10% (from −4 to +21%), so it's probably a little low here, unless other charges screen that pull. The rates at the lowest frequencies typically rose by half, and at most nearly threefold, while some others fell. In 56 more tests it moved the lowest resonance by over 10% in about a tenth, and at most by a factor of two.", "Spin–orbit coupling is left out.", "In r²SCAN, the added resistivity at 1e20 per cm³ changes by 0.73% without the finest mesh of wavevectors, by relaxation times, and by 35% if the second neighbours' own force constants come from the strain alone. So the change in the bonds reaches far, and some of it probably lies beyond the atoms that were moved.", "The pure crystal's own force constants and scattering rates were calculated once beforehand, in 942 core-hours, which the runs below leave out.", "VASP prints its BRMIX warning once in a charged cell's first, rough run, since that starts from neutral atoms' density. That one is harmless."]}, "run_times": ["r²SCAN relaxation in VASP, 4 runs (64 to 216 atoms): 821 to 7,457 s each on 32 vCPUs (AMD EPYC, Intel Xeon).", "r²SCAN relaxation in VASP (64 atoms): 425 s on 16 vCPUs (AMD EPYC).", "r²SCAN force constants in VASP, 2 runs (64 atoms): 1,347 to 2,003 s each on 16 vCPUs (AMD EPYC).", "the change in the force constants, and the supercell's stability, 8 runs: 1 to 3 s each on 4 vCPUs (AMD EPYC).", "r²SCAN force constants in VASP, 2 runs (216 atoms): 7,992 to 20,616 s each on 32 vCPUs (AMD EPYC).", "the T-matrix, and the Boltzmann equation in phono3py, 3 runs: 295 to 506 s each on 16 vCPUs (AMD EPYC, Intel Xeon).", "the scattering's phase shifts, for any resonances, 3 runs: 87 to 101 s each on 16 vCPUs (AMD EPYC).", "HSE06 relaxation in VASP (64 atoms): 720 s on 32 vCPUs (AMD EPYC).", "HSE06 force constants in VASP, 2 runs (64 atoms): 1,506 to 1,852 s each on 32 vCPUs (Intel Xeon).", "PBEsol relaxation in VASP (64 atoms): 993 s on 16 vCPUs (Intel Xeon).", "PBEsol force constants in VASP (64 atoms): 863 s on 16 vCPUs (Intel Xeon)."]}